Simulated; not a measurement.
{"formula": "Ca2GeAs2", "space_group": "Cmc2_1", "property": "band gap under pressure", "method": {"name": "r²SCAN, from cells of slightly less and more volume with the shape and atoms relaxed, at 0 K", "program": "dft", "known_error": "In our tests of r²SCAN on nine mostly stiff crystals without moments, the gap's dE/d ln V was on average 1.0 eV from the measured one and its dE/dP 7 meV per GPa, though a soft crystal's error per GPa can be many times that."}, "caution": "Some of these results are doubtful; see the notes after them.", "values": {"gap_slope_with_pressure_meV_per_GPa": -9.4, "gap_slope_with_log_volume_eV": 0.47, "least_direct_gap_slope_with_log_volume_eV": -0.79, "hydrostatic_bulk_modulus_GPa": 49.5}, "structure": {"cell": {"a": 3.952, "b": 19.444, "c": 6.336}, "sites": [["Ca", "4a", 0, 0.0378, 0], ["Ca", "4a", 0, 0.1937, 0.312], ["Ge", "4a", 0, 0.389, 0.2063], ["As", "4a", 0, 0.189, 0.7974], ["As", "4a", 0, 0.4214, 0.8298]], "relaxed_in": "r²SCAN", "starting_structure": "a calculated one from the Open Quantum Materials Database"}, "ground_state": {"method": "r²SCAN", "program": "dft", "energy_above_hull_meV_per_atom": 91, "band_gap_eV": 0.34, "magnetic_order": "none"}, "notes_on_the_results": {"notes": ["With 1% less and more volume (steps of 0.01 in ln V), and the shape and atoms relaxed, the pressure changes by +0.51 and −0.48 GPa, which is a bulk modulus of 49.5 GPa. Each 1% of volume changes a by 0.30%, b by 0.31% and c by 0.39%.", "The r²SCAN gap changes by −5 meV when squeezed and by +5 meV when stretched, so dE/d ln V is 0.47 eV and dE/dP is −9.4 meV per GPa.", "The least direct gap changes by +8 meV when squeezed and by −8 meV when stretched, so its dE/d ln V is −0.79 eV and its dE/dP is 16.0 meV per GPa.", "In this method a strain lowers the structure's energy, so it is mechanically unstable, and these results are for it with its symmetry kept.", "A slope of under 1 eV in the volume is within the method's error, so even its sign is unsure.", "The remaining notes are on the crystal's structure and ground state.", "Another structure of this formula, one built by analogy with a form of Ba₂GeAs₂, in space group P2_1/c, lies 35 meV per atom below the crystal.", "In r²SCAN, a gap as narrow as this crystal's is often half the real one, or less."]}, "run_times": {"this_property": ["r²SCAN relaxation in a fixed cell, 6 runs (10 atoms, 144 k-points): from 9 s (1 step) to 28 s (5 steps) on 16 vCPUs (Intel Xeon), summing to 2.0 min.", "r²SCAN single point with band energies, 2 runs (10 atoms, 135 k-points, bands at 68 k-points): 72 to 74 s each on 4 vCPUs (Intel Xeon).", "r²SCAN single point with band energies (10 atoms, 135 k-points, bands at 68 k-points): 16 s on 16 vCPUs (Intel Xeon).", "Together these used 46 vCPU-minutes."]}}